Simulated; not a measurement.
{"formula": "Ti3Cr2Ge3", "space_group": "P6_3/mcm", "property": "magnetocrystalline anisotropy and orbital moments", "method": {"name": "r²SCAN with spin–orbit coupling, in the projected form, by second variation, summed by tetrahedra, without the spins' canting", "program": "dft", "known_error": "On 20 ferromagnetic metals in our tests, given their measured structures and orders, it had the measured easy direction for 16 and the anisotropy constant within a factor of two for 10, but another order can reverse its sign. r²SCAN has no unique form for spins that can tilt. On 60 random magnets with small cells, in the DFT code but with smearing, older PAW data and coarser k-meshes, the spin–orbit part in its multicollinear form, which we trust less, differed from the projected form's by a median of 21%, and had the other sign for 6."}, "notes": ["The anisotropy is for 0 K, and includes the dipolar energy. We haven't tested the orbital moments against measurements.", "The remaining notes are on the crystal's structure and ground state.", "r²SCAN puts the magnetic metals Cr, Fe and Co too low in energy beside many of their compounds, so one that has been made can seem unstable, most of all where that element is among its competing phases.", "r²SCAN can give a metal moments that are too large, or that the real one lacks, and can choose the wrong order."], "values": {"anisotropy_constant_MJ_per_m3": -0.16, "anisotropy_energy_meV_per_magnetic_atom": -0.062, "easy_plane_at_right_angles_to": "c", "direction_is_clear_of_the_k_point_error": true, "orbital_moments_μB": {"spins along c": {"Cr": -0.008}, "spins along a": {"Cr": -0.01}}}, "structure": {"cell": {"a": 7.414, "c": 5.076}, "sites": [["Ti", "6g", 0.2432, 0, 0.25], ["Cr", "4d", "1/3", "2/3", 0], ["Ge", "6g", 0.604, 0, 0.25]], "relaxed_in": "r²SCAN", "starting_structure": "a calculated one, made by putting other elements into a structure from the Materials Project or the Crystallography Open Database and relaxing it with the learned potential PET-OMat"}, "ground_state": {"method": "r²SCAN", "program": "dft", "energy_above_hull_meV_per_atom": 30, "magnetic_order": "antiferromagnetic"}, "notes_on_the_results": {"notes": ["In the calculated order, spins are opposed in all of the Cr–Cr pairs at 2.54 Å. The real crystal's pattern can be another.", "Spin–orbit coupling is added to the collinear state by second variation. In r²SCAN the spin moments within atomic spheres are Cr ±2.59 μB.", "The spins lie in the plane at right angles to c. Along c they cost 0.062 meV per magnetic atom more, so K = −0.163 MJ/m³, to within about 0.039 from the k-points and how they are summed.", "In meV per magnetic atom, the energy along a less that along c is made of −0.022 from spin–orbit coupling in second variation with smearing, +0.030 from removing the smearing and −0.069 from the dipolar fields between the atoms (without a sample's shape). Half the change in each element's spin–orbit energy is Ti +0.011, Cr +0.006, Ge −0.038. That splits what two elements cause together equally between them, and would add up to the first part if second order were exact. The shares leave out what removing the smearing adds, so they are at best a rough guide to which element causes the anisotropy.", "Orbital moments are means over a site's atoms, projected on orthogonalised (Löwdin) atomic orbitals, in second variation, and positive where parallel to the atom's spin.", "The dipolar part is summed over the spin density of the run without spin–orbit coupling. It leaves out each atom's field on itself, taking an atom to be all the points that lie nearest to it. With touching spheres as the atoms, it would be −0.072 meV per magnetic atom, in place of −0.069.", "In its projected form, r²SCAN sees the spin density only along the direction that is being tested, so a tilt of the spins away from that direction has no exchange field. Symmetry lets the spins cant when they lie along some of these directions. The projected form leaves out the energy of that canting, which can exceed the whole anisotropy, and reverse its sign.", "The finest k-mesh has 1,600 points. The directions' energies are summed on it by tetrahedra, which have no smearing but converge more slowly with the k-mesh. The density, the spin and orbital moments and the elements' shares have a Gaussian smearing of 0.1 eV. The PAW data and the cutoff, of 528 eV, are the defaults of the DFT code."]}, "run_times": {"this_property": ["r²SCAN single point (16 atoms, 200 k-points, spin-polarised): 44 s on 4 vCPUs (Intel Xeon).", "NumPy and SciPy, dipolar sum over the spin density: 11 s on 4 vCPUs (Intel Xeon).", "r²SCAN single point with force-theorem magnetic anisotropy, continued from the converged state (16 atoms, 200 k-points, 1,600-point k-mesh for the non-self-consistent bands, spin-polarised): 6.6 min on 4 vCPUs (Intel Xeon).", "Together these used 30 vCPU-minutes."]}}